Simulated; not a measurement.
{"subject": "A step of wet etching: the Si–O bond of Si(NH₂)₂(OH)–OSiH₃, attacked in water by H₃PO₄ with H₃O⁺, with 3 further water molecules", "context": "The cluster is a free molecule that stands for one site of silicon oxynitride, with no lattice to hold it. The etchant is met in hot phosphoric acid. Clusters and etchants are crossed systematically, so this needn't be a workable etch, and one step's rate isn't a film's etch rate.", "cluster_smiles": "N[Si:1](N)(O)[O:2][SiH3]", "etchant_smiles": "[OH:3]P(O)(O)=O.[OH3+]", "numbered_atoms": "1 is the centre, 2 leaves it, and 3 or an atom like it attacks. Protons on N, O, S and halogens are free to move, so the names are of the starting forms.", "total_charge": 1, "method": {"search": "A learned potential (OrbMol-v2), with a correction for the solvent that we fitted to DFT, searched at random for the complexes, intermediates and saddles, with protons passing directly or by way of the other molecules. It kept only paths on which the named etchant breaks the named bond, though a water may bind the centre too, and which leave the cluster's other bonds whole. So an attack by another of the molecules, on another bond or on a capping group may be faster. Most of that search ran on a quicker network that we taught to copy the potential, which then refined the lowest. All structures are closed shells, so no path by way of radicals, or of the solid's own electrons and holes, was searched.", "structures_and_vibrations": "B3LYP-D4 in PySCF, in a C-PCM continuum of water with SMD's radii (but at least 2 Å for metals), then converged the lowest candidates, followed each saddle downhill to both its ends by relaxations in short steps, and gave the vibrations, by differences of its forces. Its basis is def2-SVP on H to F, and def2-TZVP on heavier atoms without the main groups' f functions, with diffuse functions on N, chalcogens and halogens. Every structure, vibration and energy here is from DFT or beyond. ", "energies": "Final energies are single points by PySCF, in the def2-TZVPD basis with density fitting, in SMD's continuum of water at 25 °C, with SMD18's radii for Br and I and at least 2 Å for each metal. Elements past Kr have def2's scalar-relativistic core potentials, and there is no other relativity, no spin–orbit coupling and no counterpoise correction. The second continuum is C-PCM, with 1.2 times the van der Waals radii (1.32 Å for H, and at least 2.4 Å for metals) and no surface tensions. The values in a vacuum are on the same structures. There most ions with two or more negative charges don't bind their last electrons, which only the basis holds in. CCSD(T) is a composite estimate of its basis limit in a vacuum, with ωB97M-V's solvation energy added: Hartree–Fock in quadruple zeta, MP2's correlation extrapolated from triple and quadruple zeta (both by PySCF), and Psi4's DLPNO-CCSD(T) less its local MP2 in triple zeta, with its normal cut-offs, but for a tight one on pairs and looser ones on triples. The bases are jun-cc-pV(n+d)Z for H, B to F and Al to Cl, cc-pwCVnZ for the d block, and aug-cc-pwCVnZ less its highest diffuse shell for the heavier p block, with core potentials from Cu on. The d block's outer cores and the heavier p block's d shells are correlated, and other cores are frozen. On 14 small reactions of ours, the local approximation was 0.014 eV (0.6% of their mean size) from canonical CCSD(T) on average, and at most 0.04 eV (3%), and bound every complex a little too weakly.", "charges_and_bond_orders": "Charges, Wiberg's bond orders (both in intrinsic atomic orbitals) and frontier levels are ωB97M-V's in SMD. Atoms are numbered by their lines in that point's own structure, and angles are in degrees.", "free_energies": "A free energy adds to each method's energy the zero-point and thermal terms of a rigid rotor and harmonic oscillator, with Grimme's free-rotor entropy for soft modes, at 1 mol/L. Each state is the lowest arrangement that was found for it, with no symmetry number or entropy of conformers, so values are for one bond. Changes of conformer and of hydrogen bonds, the moves of protons away from an intermediate's centre or within the reactants' and products' complexes, and a metal's uptake of water are all taken to be fast.", "barriers_and_rates": "The barrier is the largest rise in free energy along the path, from the separate reactants, their complex, or any intermediate that is reached before that rise's top. B3LYP-D4, with estimated thermal terms, judges which minima off the path are so reached. But where such a minimum seemed deep enough to raise the barrier, and its way in lay within about 30 kJ/mol of that top, ωB97M-V at 25 °C settles it for all methods. Every method's barrier is along the path that is lowest by ωB97M-V, which needn't be its own lowest. Rates are Eyring's, with no tunnelling or recrossing. The continuum is that of pure water at 25 °C at every temperature, which is a rough stand-in for a hot or concentrated bath, and its own entropy is counted in the energy. Bringing molecules together costs a gas's entropy here, so a barrier from the separate reactants probably grows too fast with temperature, by roughly 15 kJ/mol in 100 K, and these rates give no reliable activation energy."}, "known_errors": "These calculations missed their check against measurements, in every method. On 31 measured rates of molecules in water, ωB97M-V's barriers are 13 kJ/mol (17%) off on average, which is over a hundredfold in rate. It orders 49 of 53 clearly different pairs of molecules' rates rightly, but its differences are about as far off as the measured ones are large. Against 19 etch rates of Si, Ge and their compounds, each taken as one site's barrier, it's 27 kJ/mol (30%) off, and orders only 16 of 21 clear pairs rightly, so it doesn't predict selectivities. Its 22 activation energies are 30 kJ/mol (51%) too low on average. No molecule tested an oxidation, fluoride's attack on Si, or any bond of Si or Ge but Si–O, and nothing tested HfO₂, ZrO₂, a low-k film or any III–V compound but AlN. For Si–O bonds, ωB97M-V's barriers are 13 kJ/mol (19%) too high on average for four methylsiloxanes with H₃O⁺ and OH⁻, but 30 (30%) too low against six etch rates of silica. In our own tests, three new searches in place of the one, with an earlier and less thorough way of following them up, moved 102 barriers by 4 kJ/mol (6%) on average, 13 of them by over 10, and by at most 26. Converging and vibrating the structures again in a triple-zeta basis on every atom moved 21 smaller cases' barriers by 1.2 kJ/mol (1.4%) on average, and by at most 4. The forces leave out the grid's response. Adding it, on a finer grid, moved 34 structures' free energies by 0.3 kJ/mol on average (0.4% of a typical barrier), and by at most 3.", "separate_reactants": {"about": "The zero of every level is the cluster alone at 1 mol/L, and the etchant together with its waters at 1 mol/L, each in the continuum. That leaves out the coming together of H₃PO₄ and H₃O⁺ from a dilute bath, whose free energy is +10 kJ/mol by ωB97M-V at 1 mol/L, from three waters round each. The etchant's waters are arranged as in a further search, for forms with fewer hydrogen bonds, whose softer vibrations lower the free energy. ", "cluster": {"centre": "Si2", "centre's_charge": 1.85, "centre's_neighbours": [{"atoms": "Si2–O5", "group": "O(Si), which leaves", "length_ang": 1.643, "bond_order": 0.69, "charge": -1.02, "hydrogen_bonds_accepted": 0}, {"atoms": "Si2–N1", "group": "NH₂", "length_ang": 1.702, "bond_order": 0.82, "charge": -1.06, "hydrogen_bonds_accepted": 0, "angle_from_the_leaving_atom": 107}, {"atoms": "Si2–N3", "group": "NH₂", "length_ang": 1.7, "bond_order": 0.83, "charge": -1.06, "hydrogen_bonds_accepted": 0, "angle_from_the_leaving_atom": 117}, {"atoms": "Si2–O4", "group": "OH", "length_ang": 1.658, "bond_order": 0.72, "charge": -0.92, "hydrogen_bonds_accepted": 0, "angle_from_the_leaving_atom": 101}], "highest_filled_eV": -9.888, "lowest_empty_eV": 0.752}, "etchant_with_its_waters": {"molecules": "H₄PO₄⁺ + 4 H₂O", "highest_filled_eV": -12.009, "imaginary_modes_counted_as_real_per_cm": ["22i"]}}, "mechanism": "associative: the centre takes a new group, and the bond breaks afterwards", "lowest_path_found": [{"point": "the reactants' complex", "molecules": "Si₂H₁₀N₂O₂²⁺ + H₂PO₄⁻ + 4 H₂O", "free_energy_at_25_C_kJ_per_mol": {"ωB97M-V": -6.5, "PBE0-D3(BJ)": -22.9, "r²SCAN-D4": -20.6, "LC-ωPBE-D3(BJ)": -10.6, "ωB97M-V in C-PCM": -5.1}, "energy_without_thermal_terms_by_ωB97M-V_kJ_per_mol": -107.7, "centre": "Si2", "centre's_charge": 1.95, "centre's_neighbours": [{"atoms": "Si2–O5", "group": "O(Si), which leaves", "length_ang": 1.583, "bond_order": 0.83, "charge": -1.0, "hydrogen_bonds_accepted": 0}, {"atoms": "Si2–N1", "group": "NH₃", "length_ang": 1.807, "bond_order": 0.59, "charge": -0.82, "hydrogen_bonds_accepted": 0, "angle_from_the_leaving_atom": 109}, {"atoms": "Si2–N3", "group": "NH₃", "length_ang": 1.794, "bond_order": 0.61, "charge": -0.84, "hydrogen_bonds_accepted": 0, "angle_from_the_leaving_atom": 108}, {"atoms": "Si2–O4", "group": "OH", "length_ang": 1.587, "bond_order": 0.89, "charge": -0.92, "hydrogen_bonds_accepted": 0, "angle_from_the_leaving_atom": 116}]}, {"point": "saddle 1", "what": "Between the two ends of its descents, Si2–O11 forms and H32 moves from O9 to O14.", "unstable_mode_per_cm": "48i", "that_mode_mostly_changes": ["Si2–O11"], "free_energy_at_25_C_kJ_per_mol": {"ωB97M-V": -2.1, "PBE0-D3(BJ)": -7.7, "r²SCAN-D4": -6.4, "LC-ωPBE-D3(BJ)": -3.1, "ωB97M-V in C-PCM": 3.8}, "energy_without_thermal_terms_by_ωB97M-V_kJ_per_mol": -94.0, "centre": "Si2", "centre's_charge": 1.89, "centre's_neighbours": [{"atoms": "Si2–O5", "group": "O(Si), which leaves", "length_ang": 1.61, "bond_order": 0.77, "charge": -1.0, "hydrogen_bonds_accepted": 0}, {"atoms": "Si2–N1", "group": "NH₂", "length_ang": 1.701, "bond_order": 0.82, "charge": -1.03, "hydrogen_bonds_accepted": 1, "angle_from_the_leaving_atom": 117}, {"atoms": "Si2–N3", "group": "NH₃", "length_ang": 1.836, "bond_order": 0.56, "charge": -0.78, "hydrogen_bonds_accepted": 0, "angle_from_the_leaving_atom": 102}, {"atoms": "Si2–O4", "group": "OH", "length_ang": 1.622, "bond_order": 0.8, "charge": -0.91, "hydrogen_bonds_accepted": 0, "angle_from_the_leaving_atom": 115}, {"atoms": "Si2–O11", "group": "O(P)", "length_ang": 2.909, "bond_order": 0.05, "charge": -1.04, "hydrogen_bonds_accepted": 1, "angle_from_the_leaving_atom": 82}], "other_changing_bonds": [{"atoms": "O9–H32", "length_ang": 1.037, "bond_order": 0.63}, {"atoms": "O14–H32", "length_ang": 1.5, "bond_order": 0.2}]}, {"point": "intermediate 1", "what": "an adduct", "molecules": "Si₂H₁₁PN₂O₆ + H₃O⁺ + 3 H₂O", "free_energy_at_25_C_kJ_per_mol": {"ωB97M-V": -29.0, "PBE0-D3(BJ)": -36.8, "r²SCAN-D4": -37.7, "LC-ωPBE-D3(BJ)": -33.4, "ωB97M-V in C-PCM": -19.1}, "energy_without_thermal_terms_by_ωB97M-V_kJ_per_mol": -138.2, "centre": "Si2", "centre's_charge": 1.83, "centre's_neighbours": [{"atoms": "Si2–O5", "group": "O(Si), which leaves", "length_ang": 1.648, "bond_order": 0.7, "charge": -1.02, "hydrogen_bonds_accepted": 0}, {"atoms": "Si2–N1", "group": "NH₂", "length_ang": 1.759, "bond_order": 0.72, "charge": -0.98, "hydrogen_bonds_accepted": 1, "angle_from_the_leaving_atom": 122}, {"atoms": "Si2–N3", "group": "NH₃", "length_ang": 1.964, "bond_order": 0.43, "charge": -0.77, "hydrogen_bonds_accepted": 0, "angle_from_the_leaving_atom": 88}, {"atoms": "Si2–O4", "group": "OH", "length_ang": 1.676, "bond_order": 0.7, "charge": -0.88, "hydrogen_bonds_accepted": 1, "angle_from_the_leaving_atom": 119}, {"atoms": "Si2–O11", "group": "O(P)", "length_ang": 1.795, "bond_order": 0.5, "charge": -0.97, "hydrogen_bonds_accepted": 0, "angle_from_the_leaving_atom": 92}]}, {"point": "saddle 2", "what": "Between the two ends of its descents, H30 moves from O15 to O4.", "unstable_mode_per_cm": "464i", "that_mode_mostly_changes": ["O4–H30", "O15–H30"], "free_energy_at_25_C_kJ_per_mol": {"ωB97M-V": -7.1, "PBE0-D3(BJ)": -16.8, "r²SCAN-D4": -21.0, "LC-ωPBE-D3(BJ)": -12.0, "ωB97M-V in C-PCM": -2.7}, "energy_without_thermal_terms_by_ωB97M-V_kJ_per_mol": -107.6, "centre": "Si2", "centre's_charge": 1.82, "centre's_neighbours": [{"atoms": "Si2–O5", "group": "O(Si), which leaves", "length_ang": 1.65, "bond_order": 0.7, "charge": -1.01, "hydrogen_bonds_accepted": 0}, {"atoms": "Si2–N1", "group": "NH₂", "length_ang": 1.727, "bond_order": 0.79, "charge": -1.01, "hydrogen_bonds_accepted": 1, "angle_from_the_leaving_atom": 127}, {"atoms": "Si2–N3", "group": "NH₃", "length_ang": 1.975, "bond_order": 0.43, "charge": -0.76, "hydrogen_bonds_accepted": 0, "angle_from_the_leaving_atom": 87}, {"atoms": "Si2–O4", "group": "OH", "length_ang": 1.773, "bond_order": 0.54, "charge": -0.81, "hydrogen_bonds_accepted": 1, "angle_from_the_leaving_atom": 95}, {"atoms": "Si2–O11", "group": "O(P)", "length_ang": 1.703, "bond_order": 0.6, "charge": -0.97, "hydrogen_bonds_accepted": 0, "angle_from_the_leaving_atom": 112}], "other_changing_bonds": [{"atoms": "O4–H30", "length_ang": 1.282, "bond_order": 0.35}, {"atoms": "O15–H30", "length_ang": 1.151, "bond_order": 0.48}]}, {"point": "intermediate 2", "what": "an adduct", "molecules": "Si₂H₁₂PN₂O₆⁺ + 4 H₂O", "free_energy_at_25_C_kJ_per_mol": {"ωB97M-V": -14.9, "PBE0-D3(BJ)": -22.4, "r²SCAN-D4": -24.2, "LC-ωPBE-D3(BJ)": -18.8, "ωB97M-V in C-PCM": -15.4}, "energy_without_thermal_terms_by_ωB97M-V_kJ_per_mol": -121.8, "centre": "Si2", "centre's_charge": 1.83, "centre's_neighbours": [{"atoms": "Si2–O5", "group": "O(Si), which leaves", "length_ang": 1.633, "bond_order": 0.71, "charge": -1.01, "hydrogen_bonds_accepted": 0}, {"atoms": "Si2–N1", "group": "NH₂", "length_ang": 1.715, "bond_order": 0.82, "charge": -1.02, "hydrogen_bonds_accepted": 1, "angle_from_the_leaving_atom": 129}, {"atoms": "Si2–N3", "group": "NH₃", "length_ang": 1.944, "bond_order": 0.46, "charge": -0.76, "hydrogen_bonds_accepted": 0, "angle_from_the_leaving_atom": 90}, {"atoms": "Si2–O4", "group": "OH₂", "length_ang": 1.846, "bond_order": 0.46, "charge": -0.71, "hydrogen_bonds_accepted": 0, "angle_from_the_leaving_atom": 91}, {"atoms": "Si2–O11", "group": "O(P)", "length_ang": 1.682, "bond_order": 0.61, "charge": -0.97, "hydrogen_bonds_accepted": 0, "angle_from_the_leaving_atom": 112}]}, {"point": "saddle 3", "what": "Between the two ends of its descents, H17 moves from O14 to N1.", "unstable_mode_per_cm": "914i", "that_mode_mostly_changes": ["N1–H17", "O14–H17"], "free_energy_at_25_C_kJ_per_mol": {"ωB97M-V": -0.4, "PBE0-D3(BJ)": -14.1, "r²SCAN-D4": -18.5, "LC-ωPBE-D3(BJ)": -8.4, "ωB97M-V in C-PCM": 7.9}, "energy_without_thermal_terms_by_ωB97M-V_kJ_per_mol": -106.5, "centre": "Si2", "centre's_charge": 1.85, "centre's_neighbours": [{"atoms": "Si2–O5", "group": "O(Si), which leaves", "length_ang": 1.629, "bond_order": 0.74, "charge": -1.01, "hydrogen_bonds_accepted": 0}, {"atoms": "Si2–N1", "group": "NH₂", "length_ang": 1.78, "bond_order": 0.67, "charge": -0.91, "hydrogen_bonds_accepted": 1, "angle_from_the_leaving_atom": 124}, {"atoms": "Si2–N3", "group": "NH₃", "length_ang": 1.939, "bond_order": 0.46, "charge": -0.77, "hydrogen_bonds_accepted": 0, "angle_from_the_leaving_atom": 90}, {"atoms": "Si2–O4", "group": "OH₂", "length_ang": 1.846, "bond_order": 0.46, "charge": -0.72, "hydrogen_bonds_accepted": 0, "angle_from_the_leaving_atom": 91}, {"atoms": "Si2–O11", "group": "O(P)", "length_ang": 1.655, "bond_order": 0.68, "charge": -0.98, "hydrogen_bonds_accepted": 0, "angle_from_the_leaving_atom": 118}], "other_changing_bonds": [{"atoms": "N1–H17", "length_ang": 1.321, "bond_order": 0.41}, {"atoms": "O14–H17", "length_ang": 1.201, "bond_order": 0.44}]}, {"point": "intermediate 3", "what": "an adduct", "molecules": "Si₂H₁₂PN₂O₆⁺ + 4 H₂O", "free_energy_at_25_C_kJ_per_mol": {"ωB97M-V": -11.5, "PBE0-D3(BJ)": -21.7, "r²SCAN-D4": -24.1, "LC-ωPBE-D3(BJ)": -18.4, "ωB97M-V in C-PCM": -2.9}, "energy_without_thermal_terms_by_ωB97M-V_kJ_per_mol": -123.3, "centre": "Si2", "centre's_charge": 1.87, "centre's_neighbours": [{"atoms": "Si2–O5", "group": "O(Si), which leaves", "length_ang": 1.619, "bond_order": 0.76, "charge": -1.0, "hydrogen_bonds_accepted": 0}, {"atoms": "Si2–N1", "group": "NH₃", "length_ang": 1.846, "bond_order": 0.57, "charge": -0.8, "hydrogen_bonds_accepted": 0, "angle_from_the_leaving_atom": 122}, {"atoms": "Si2–N3", "group": "NH₃", "length_ang": 1.935, "bond_order": 0.47, "charge": -0.77, "hydrogen_bonds_accepted": 0, "angle_from_the_leaving_atom": 89}, {"atoms": "Si2–O4", "group": "OH₂", "length_ang": 1.802, "bond_order": 0.51, "charge": -0.73, "hydrogen_bonds_accepted": 0, "angle_from_the_leaving_atom": 92}, {"atoms": "Si2–O11", "group": "O(P)", "length_ang": 1.645, "bond_order": 0.71, "charge": -0.98, "hydrogen_bonds_accepted": 0, "angle_from_the_leaving_atom": 122}]}, {"point": "saddle 4", "what": "Between the two ends of its descents, H20 moves from O4 to O13.", "unstable_mode_per_cm": "574i", "that_mode_mostly_changes": ["O4–H20", "O13–H20"], "free_energy_at_25_C_kJ_per_mol": {"ωB97M-V": -18.4, "PBE0-D3(BJ)": -32.2, "r²SCAN-D4": -34.6, "LC-ωPBE-D3(BJ)": -29.0, "ωB97M-V in C-PCM": -4.6}, "energy_without_thermal_terms_by_ωB97M-V_kJ_per_mol": -121.3, "note": "By ωB97M-V, with the thermal terms, it lies under a neighbouring minimum, and so is no barrier from that side.", "centre": "Si2", "centre's_charge": 1.86, "centre's_neighbours": [{"atoms": "Si2–O5", "group": "O(Si), which leaves", "length_ang": 1.626, "bond_order": 0.75, "charge": -1.01, "hydrogen_bonds_accepted": 0}, {"atoms": "Si2–N1", "group": "NH₃", "length_ang": 1.857, "bond_order": 0.56, "charge": -0.8, "hydrogen_bonds_accepted": 0, "angle_from_the_leaving_atom": 119}, {"atoms": "Si2–N3", "group": "NH₃", "length_ang": 1.959, "bond_order": 0.46, "charge": -0.76, "hydrogen_bonds_accepted": 0, "angle_from_the_leaving_atom": 88}, {"atoms": "Si2–O4", "group": "OH", "length_ang": 1.759, "bond_order": 0.56, "charge": -0.8, "hydrogen_bonds_accepted": 1, "angle_from_the_leaving_atom": 94}, {"atoms": "Si2–O11", "group": "O(P)", "length_ang": 1.654, "bond_order": 0.69, "charge": -0.97, "hydrogen_bonds_accepted": 0, "angle_from_the_leaving_atom": 120}], "other_changing_bonds": [{"atoms": "O4–H20", "length_ang": 1.234, "bond_order": 0.39}, {"atoms": "O13–H20", "length_ang": 1.186, "bond_order": 0.44}]}, {"point": "intermediate 4", "what": "an adduct", "molecules": "Si₂H₁₂PN₂O₆⁺ + 4 H₂O", "free_energy_at_25_C_kJ_per_mol": {"ωB97M-V": -75.2, "PBE0-D3(BJ)": -82.7, "r²SCAN-D4": -81.2, "LC-ωPBE-D3(BJ)": -81.8, "ωB97M-V in C-PCM": -68.4}, "energy_without_thermal_terms_by_ωB97M-V_kJ_per_mol": -183.6, "centre": "Si2", "centre's_charge": 1.87, "centre's_neighbours": [{"atoms": "Si2–O5", "group": "O(Si), which leaves", "length_ang": 1.63, "bond_order": 0.71, "charge": -1.02, "hydrogen_bonds_accepted": 0}, {"atoms": "Si2–N1", "group": "NH₃", "length_ang": 1.934, "bond_order": 0.46, "charge": -0.75, "hydrogen_bonds_accepted": 0, "angle_from_the_leaving_atom": 91}, {"atoms": "Si2–N3", "group": "NH₃", "length_ang": 1.925, "bond_order": 0.49, "charge": -0.77, "hydrogen_bonds_accepted": 0, "angle_from_the_leaving_atom": 90}, {"atoms": "Si2–O4", "group": "OH", "length_ang": 1.661, "bond_order": 0.72, "charge": -0.87, "hydrogen_bonds_accepted": 1, "angle_from_the_leaving_atom": 121}, {"atoms": "Si2–O10", "group": "O(P)", "length_ang": 1.667, "bond_order": 0.64, "charge": -0.98, "hydrogen_bonds_accepted": 0, "angle_from_the_leaving_atom": 119}], "imaginary_modes_counted_as_real_per_cm": ["12i"]}, {"point": "saddle 5", "what": "Between the two ends of its descents, Si2–O12 forms.", "unstable_mode_per_cm": "89i", "that_mode_mostly_changes": ["Si2–O12"], "free_energy_at_25_C_kJ_per_mol": {"ωB97M-V": -46.1, "PBE0-D3(BJ)": -48.2, "r²SCAN-D4": -49.9, "LC-ωPBE-D3(BJ)": -49.9, "ωB97M-V in C-PCM": -43.5}, "energy_without_thermal_terms_by_ωB97M-V_kJ_per_mol": -158.6, "centre": "Si2", "centre's_charge": 1.84, "centre's_neighbours": [{"atoms": "Si2–O5", "group": "O(Si), which leaves", "length_ang": 1.665, "bond_order": 0.65, "charge": -1.01, "hydrogen_bonds_accepted": 1}, {"atoms": "Si2–N1", "group": "NH₃", "length_ang": 1.923, "bond_order": 0.49, "charge": -0.76, "hydrogen_bonds_accepted": 0, "angle_from_the_leaving_atom": 95}, {"atoms": "Si2–N3", "group": "NH₃", "length_ang": 1.911, "bond_order": 0.49, "charge": -0.76, "hydrogen_bonds_accepted": 0, "angle_from_the_leaving_atom": 96}, {"atoms": "Si2–O4", "group": "OH", "length_ang": 1.667, "bond_order": 0.72, "charge": -0.9, "hydrogen_bonds_accepted": 0, "angle_from_the_leaving_atom": 107}, {"atoms": "Si2–O11", "group": "O(P)", "length_ang": 1.691, "bond_order": 0.62, "charge": -0.97, "hydrogen_bonds_accepted": 0, "angle_from_the_leaving_atom": 103}, {"atoms": "Si2–O12", "group": "OH₂", "length_ang": 2.769, "bond_order": 0.09, "charge": -0.79, "hydrogen_bonds_accepted": 0, "angle_from_the_leaving_atom": 172}]}, {"point": "intermediate 5", "what": "an adduct", "molecules": "Si₂H₁₄PN₂O₇⁺ + 3 H₂O", "free_energy_at_25_C_kJ_per_mol": {"ωB97M-V": -70.3, "PBE0-D3(BJ)": -71.0, "r²SCAN-D4": -74.4, "LC-ωPBE-D3(BJ)": -76.3, "ωB97M-V in C-PCM": -68.2}, "energy_without_thermal_terms_by_ωB97M-V_kJ_per_mol": -186.8, "centre": "Si2", "centre's_charge": 1.8, "centre's_neighbours": [{"atoms": "Si2–O5", "group": "O(Si), which leaves", "length_ang": 1.712, "bond_order": 0.59, "charge": -1.0, "hydrogen_bonds_accepted": 1}, {"atoms": "Si2–N1", "group": "NH₃", "length_ang": 1.933, "bond_order": 0.47, "charge": -0.75, "hydrogen_bonds_accepted": 0, "angle_from_the_leaving_atom": 92}, {"atoms": "Si2–N3", "group": "NH₃", "length_ang": 1.924, "bond_order": 0.48, "charge": -0.75, "hydrogen_bonds_accepted": 0, "angle_from_the_leaving_atom": 92}, {"atoms": "Si2–O4", "group": "OH", "length_ang": 1.705, "bond_order": 0.64, "charge": -0.92, "hydrogen_bonds_accepted": 0, "angle_from_the_leaving_atom": 95}, {"atoms": "Si2–O11", "group": "O(P)", "length_ang": 1.757, "bond_order": 0.53, "charge": -0.98, "hydrogen_bonds_accepted": 0, "angle_from_the_leaving_atom": 92}, {"atoms": "Si2–O12", "group": "OH₂", "length_ang": 1.948, "bond_order": 0.38, "charge": -0.69, "hydrogen_bonds_accepted": 0, "angle_from_the_leaving_atom": 177}]}, {"point": "saddle 6", "what": "Between the two ends of its descents, H27 moves from O12 to O10.", "unstable_mode_per_cm": "469i", "that_mode_mostly_changes": ["O12–H27", "O10–H27"], "free_energy_at_25_C_kJ_per_mol": {"ωB97M-V": -70.5, "PBE0-D3(BJ)": -75.7, "r²SCAN-D4": -81.8, "LC-ωPBE-D3(BJ)": -80.1, "ωB97M-V in C-PCM": -73.7}, "energy_without_thermal_terms_by_ωB97M-V_kJ_per_mol": -172.8, "note": "By ωB97M-V, with the thermal terms, it lies under a neighbouring minimum, and so is no barrier from that side.", "centre": "Si2", "centre's_charge": 1.79, "centre's_neighbours": [{"atoms": "Si2–O5", "group": "O(Si), which leaves", "length_ang": 1.73, "bond_order": 0.57, "charge": -1.01, "hydrogen_bonds_accepted": 1}, {"atoms": "Si2–N1", "group": "NH₃", "length_ang": 1.94, "bond_order": 0.46, "charge": -0.75, "hydrogen_bonds_accepted": 0, "angle_from_the_leaving_atom": 90}, {"atoms": "Si2–N3", "group": "NH₃", "length_ang": 1.947, "bond_order": 0.46, "charge": -0.75, "hydrogen_bonds_accepted": 0, "angle_from_the_leaving_atom": 90}, {"atoms": "Si2–O4", "group": "OH", "length_ang": 1.714, "bond_order": 0.63, "charge": -0.93, "hydrogen_bonds_accepted": 0, "angle_from_the_leaving_atom": 92}, {"atoms": "Si2–O11", "group": "O(P)", "length_ang": 1.807, "bond_order": 0.48, "charge": -0.97, "hydrogen_bonds_accepted": 0, "angle_from_the_leaving_atom": 88}, {"atoms": "Si2–O12", "group": "OH", "length_ang": 1.81, "bond_order": 0.51, "charge": -0.81, "hydrogen_bonds_accepted": 1, "angle_from_the_leaving_atom": 175}], "other_changing_bonds": [{"atoms": "O10–H27", "length_ang": 1.132, "bond_order": 0.5}, {"atoms": "O12–H27", "length_ang": 1.309, "bond_order": 0.33}], "other_imaginary_modes_counted_as_real_per_cm": ["10i"]}, {"point": "intermediate 6", "what": "an adduct", "molecules": "Si₂H₁₄PN₂O₇⁺ + 3 H₂O", "free_energy_at_25_C_kJ_per_mol": {"ωB97M-V": -67.6, "PBE0-D3(BJ)": -70.6, "r²SCAN-D4": -76.2, "LC-ωPBE-D3(BJ)": -75.2, "ωB97M-V in C-PCM": -70.5}, "energy_without_thermal_terms_by_ωB97M-V_kJ_per_mol": -175.5, "centre": "Si2", "centre's_charge": 1.79, "centre's_neighbours": [{"atoms": "Si2–O5", "group": "O(Si), which leaves", "length_ang": 1.737, "bond_order": 0.56, "charge": -1.01, "hydrogen_bonds_accepted": 1}, {"atoms": "Si2–N1", "group": "NH₃", "length_ang": 1.943, "bond_order": 0.45, "charge": -0.75, "hydrogen_bonds_accepted": 0, "angle_from_the_leaving_atom": 90}, {"atoms": "Si2–N3", "group": "NH₃", "length_ang": 1.951, "bond_order": 0.45, "charge": -0.75, "hydrogen_bonds_accepted": 0, "angle_from_the_leaving_atom": 89}, {"atoms": "Si2–O4", "group": "OH", "length_ang": 1.718, "bond_order": 0.62, "charge": -0.93, "hydrogen_bonds_accepted": 0, "angle_from_the_leaving_atom": 91}, {"atoms": "Si2–O11", "group": "O(P)", "length_ang": 1.823, "bond_order": 0.46, "charge": -0.97, "hydrogen_bonds_accepted": 0, "angle_from_the_leaving_atom": 87}, {"atoms": "Si2–O12", "group": "OH", "length_ang": 1.777, "bond_order": 0.55, "charge": -0.86, "hydrogen_bonds_accepted": 1, "angle_from_the_leaving_atom": 175}]}, {"point": "saddle 7", "what": "Between the two ends of its descents, H31 moves from O15 to O5.", "unstable_mode_per_cm": "505i", "that_mode_mostly_changes": ["O5–H31", "O15–H31"], "free_energy_at_25_C_kJ_per_mol": {"ωB97M-V": -54.2, "PBE0-D3(BJ)": -58.5, "r²SCAN-D4": -63.5, "LC-ωPBE-D3(BJ)": -64.9, "ωB97M-V in C-PCM": -49.0}, "energy_without_thermal_terms_by_ωB97M-V_kJ_per_mol": -157.6, "note": "By ωB97M-V, with the thermal terms, it lies under a neighbouring minimum, and so is no barrier from that side.", "centre": "Si2", "centre's_charge": 1.8, "centre's_neighbours": [{"atoms": "Si2–O5", "group": "O(Si), which leaves", "length_ang": 1.826, "bond_order": 0.47, "charge": -0.91, "hydrogen_bonds_accepted": 1}, {"atoms": "Si2–N1", "group": "NH₃", "length_ang": 1.942, "bond_order": 0.46, "charge": -0.75, "hydrogen_bonds_accepted": 0, "angle_from_the_leaving_atom": 89}, {"atoms": "Si2–N3", "group": "NH₃", "length_ang": 1.941, "bond_order": 0.46, "charge": -0.75, "hydrogen_bonds_accepted": 0, "angle_from_the_leaving_atom": 87}, {"atoms": "Si2–O4", "group": "OH", "length_ang": 1.727, "bond_order": 0.6, "charge": -0.92, "hydrogen_bonds_accepted": 0, "angle_from_the_leaving_atom": 87}, {"atoms": "Si2–O11", "group": "O(P)", "length_ang": 1.758, "bond_order": 0.51, "charge": -0.98, "hydrogen_bonds_accepted": 0, "angle_from_the_leaving_atom": 88}, {"atoms": "Si2–O12", "group": "OH", "length_ang": 1.737, "bond_order": 0.59, "charge": -0.89, "hydrogen_bonds_accepted": 1, "angle_from_the_leaving_atom": 177}], "other_changing_bonds": [{"atoms": "O5–H31", "length_ang": 1.248, "bond_order": 0.38}, {"atoms": "O15–H31", "length_ang": 1.175, "bond_order": 0.45}]}, {"point": "intermediate 7", "what": "an adduct", "molecules": "Si₂H₁₄PN₂O₇⁺ + 3 H₂O", "free_energy_at_25_C_kJ_per_mol": {"ωB97M-V": -54.0, "PBE0-D3(BJ)": -53.9, "r²SCAN-D4": -56.2, "LC-ωPBE-D3(BJ)": -60.3, "ωB97M-V in C-PCM": -53.9}, "energy_without_thermal_terms_by_ωB97M-V_kJ_per_mol": -170.8, "centre": "Si2", "centre's_charge": 1.8, "centre's_neighbours": [{"atoms": "Si2–O5", "group": "OH(Si), which leaves", "length_ang": 1.877, "bond_order": 0.41, "charge": -0.83, "hydrogen_bonds_accepted": 0}, {"atoms": "Si2–N1", "group": "NH₃", "length_ang": 1.944, "bond_order": 0.46, "charge": -0.75, "hydrogen_bonds_accepted": 0, "angle_from_the_leaving_atom": 87}, {"atoms": "Si2–N3", "group": "NH₃", "length_ang": 1.931, "bond_order": 0.47, "charge": -0.75, "hydrogen_bonds_accepted": 0, "angle_from_the_leaving_atom": 87}, {"atoms": "Si2–O4", "group": "OH", "length_ang": 1.712, "bond_order": 0.62, "charge": -0.91, "hydrogen_bonds_accepted": 0, "angle_from_the_leaving_atom": 86}, {"atoms": "Si2–O11", "group": "O(P)", "length_ang": 1.761, "bond_order": 0.52, "charge": -0.98, "hydrogen_bonds_accepted": 0, "angle_from_the_leaving_atom": 85}, {"atoms": "Si2–O12", "group": "OH", "length_ang": 1.728, "bond_order": 0.6, "charge": -0.88, "hydrogen_bonds_accepted": 1, "angle_from_the_leaving_atom": 177}]}, {"point": "saddle 8", "what": "Between the two ends of its descents, Si2–O5 breaks.", "unstable_mode_per_cm": "93i", "that_mode_mostly_changes": ["Si2–O5"], "free_energy_at_25_C_kJ_per_mol": {"ωB97M-V": -29.5, "PBE0-D3(BJ)": -29.6, "r²SCAN-D4": -34.0, "LC-ωPBE-D3(BJ)": -33.7, "ωB97M-V in C-PCM": -17.8}, "energy_without_thermal_terms_by_ωB97M-V_kJ_per_mol": -148.0, "centre": "Si2", "centre's_charge": 1.83, "centre's_neighbours": [{"atoms": "Si2–O5", "group": "OH(Si), which leaves", "length_ang": 2.434, "bond_order": 0.16, "charge": -0.87, "hydrogen_bonds_accepted": 1}, {"atoms": "Si2–N1", "group": "NH₃", "length_ang": 1.907, "bond_order": 0.49, "charge": -0.75, "hydrogen_bonds_accepted": 0, "angle_from_the_leaving_atom": 83}, {"atoms": "Si2–N3", "group": "NH₃", "length_ang": 1.926, "bond_order": 0.48, "charge": -0.75, "hydrogen_bonds_accepted": 0, "angle_from_the_leaving_atom": 84}, {"atoms": "Si2–O4", "group": "OH", "length_ang": 1.682, "bond_order": 0.69, "charge": -0.9, "hydrogen_bonds_accepted": 0, "angle_from_the_leaving_atom": 80}, {"atoms": "Si2–O11", "group": "O(P)", "length_ang": 1.703, "bond_order": 0.59, "charge": -0.97, "hydrogen_bonds_accepted": 0, "angle_from_the_leaving_atom": 79}, {"atoms": "Si2–O12", "group": "OH", "length_ang": 1.681, "bond_order": 0.66, "charge": -0.88, "hydrogen_bonds_accepted": 1, "angle_from_the_leaving_atom": 176}]}, {"point": "the products' complex", "molecules": "SiH₁₀PN₂O₆⁺ + SiH₄O + 3 H₂O", "free_energy_at_25_C_kJ_per_mol": {"ωB97M-V": -66.8, "PBE0-D3(BJ)": -73.7, "r²SCAN-D4": -75.5, "LC-ωPBE-D3(BJ)": -72.4, "ωB97M-V in C-PCM": -56.3}, "energy_without_thermal_terms_by_ωB97M-V_kJ_per_mol": -176.4, "centre": "Si2", "centre's_charge": 1.86, "centre's_neighbours": [{"atoms": "Si2–O5", "group": "OH(Si), which leaves", "length_ang": 4.02, "bond_order": 0, "charge": -0.89, "hydrogen_bonds_accepted": 2}, {"atoms": "Si2–N1", "group": "NH₃", "length_ang": 1.93, "bond_order": 0.48, "charge": -0.77, "hydrogen_bonds_accepted": 0}, {"atoms": "Si2–N3", "group": "NH₃", "length_ang": 1.925, "bond_order": 0.47, "charge": -0.76, "hydrogen_bonds_accepted": 0}, {"atoms": "Si2–O4", "group": "OH", "length_ang": 1.646, "bond_order": 0.76, "charge": -0.9, "hydrogen_bonds_accepted": 0}, {"atoms": "Si2–O11", "group": "O(P)", "length_ang": 1.674, "bond_order": 0.62, "charge": -0.98, "hydrogen_bonds_accepted": 0}, {"atoms": "Si2–O12", "group": "OH", "length_ang": 1.662, "bond_order": 0.72, "charge": -0.88, "hydrogen_bonds_accepted": 1}]}], "another_path": {"mechanism": "associative: the centre takes a new group, and the bond breaks afterwards", "points": ["the reactants' complex", {"point": "held point 1", "what": "No lower saddle was found for this part, in which Si2–O9 forms. In its place this is the structure relaxed with Si2–O9 held apart, from which DFT falls to the bonded side when it's let go.", "force_left_on_that_bond_eV_per_ang": 0.05, "free_energy_at_25_C_kJ_per_mol": {"ωB97M-V": 5.8, "PBE0-D3(BJ)": -7.4, "r²SCAN-D4": -7.5, "LC-ωPBE-D3(BJ)": 2.2, "ωB97M-V in C-PCM": 8.7}, "energy_without_thermal_terms_by_ωB97M-V_kJ_per_mol": -96.7, "centre": "Si2", "centre's_charge": 1.93, "centre's_neighbours": [{"atoms": "Si2–O5", "group": "O(Si), which leaves", "length_ang": 1.586, "bond_order": 0.82, "charge": -1.0, "hydrogen_bonds_accepted": 0}, {"atoms": "Si2–N1", "group": "NH₃", "length_ang": 1.821, "bond_order": 0.58, "charge": -0.79, "hydrogen_bonds_accepted": 0, "angle_from_the_leaving_atom": 105}, {"atoms": "Si2–N3", "group": "NH₃", "length_ang": 1.788, "bond_order": 0.61, "charge": -0.84, "hydrogen_bonds_accepted": 0, "angle_from_the_leaving_atom": 108}, {"atoms": "Si2–O4", "group": "OH", "length_ang": 1.579, "bond_order": 0.93, "charge": -0.92, "hydrogen_bonds_accepted": 0, "angle_from_the_leaving_atom": 121}, {"atoms": "Si2–O9", "group": "O(P)", "length_ang": 3.568, "bond_order": 0, "charge": -1.05, "hydrogen_bonds_accepted": 1, "angle_from_the_leaving_atom": 72}]}, "intermediate 4", "saddle 5", "intermediate 5", {"point": "saddle 9", "what": "Between the two ends of its descents, H25 moves from O12 to O14, H27 moves from O14 to O10, H31 moves from O15 to O5 and H32 moves from O9 to O15.", "unstable_mode_per_cm": "547i", "that_mode_mostly_changes": ["O14–H25", "O12–H25"], "free_energy_at_25_C_kJ_per_mol": {"ωB97M-V": -33.2, "PBE0-D3(BJ)": -40.2, "r²SCAN-D4": -45.8, "LC-ωPBE-D3(BJ)": -46.6, "ωB97M-V in C-PCM": -17.9}, "energy_without_thermal_terms_by_ωB97M-V_kJ_per_mol": -142.0, "centre": "Si2", "centre's_charge": 1.8, "centre's_neighbours": [{"atoms": "Si2–O5", "group": "OH(Si), which leaves", "length_ang": 1.854, "bond_order": 0.43, "charge": -0.85, "hydrogen_bonds_accepted": 0}, {"atoms": "Si2–N1", "group": "NH₃", "length_ang": 1.929, "bond_order": 0.48, "charge": -0.75, "hydrogen_bonds_accepted": 0, "angle_from_the_leaving_atom": 89}, {"atoms": "Si2–N3", "group": "NH₃", "length_ang": 1.931, "bond_order": 0.47, "charge": -0.75, "hydrogen_bonds_accepted": 0, "angle_from_the_leaving_atom": 88}, {"atoms": "Si2–O4", "group": "OH", "length_ang": 1.714, "bond_order": 0.62, "charge": -0.92, "hydrogen_bonds_accepted": 0, "angle_from_the_leaving_atom": 87}, {"atoms": "Si2–O11", "group": "O(P)", "length_ang": 1.708, "bond_order": 0.57, "charge": -1.0, "hydrogen_bonds_accepted": 0, "angle_from_the_leaving_atom": 89}, {"atoms": "Si2–O12", "group": "OH₂", "length_ang": 1.786, "bond_order": 0.51, "charge": -0.77, "hydrogen_bonds_accepted": 0, "angle_from_the_leaving_atom": 179}], "other_changing_bonds": [{"atoms": "O5–H31", "length_ang": 1.077, "bond_order": 0.56}, {"atoms": "O10–H27", "length_ang": 1.521, "bond_order": 0.19}, {"atoms": "O12–H25", "length_ang": 1.197, "bond_order": 0.42}, {"atoms": "O14–H25", "length_ang": 1.216, "bond_order": 0.41}, {"atoms": "O14–H27", "length_ang": 1.031, "bond_order": 0.64}, {"atoms": "O15–H31", "length_ang": 1.402, "bond_order": 0.27}]}, "intermediate 7", "saddle 8", "the products' complex"]}, "net_reaction": {"about": "That bond's reaction with the neutral reagent, between separate molecules in the continuum with no explicit water, each at 1 mol/L but for water, which is pure. The form of N[Si](N)(O)OP(=O)(O)O that is used has NH₃(Si) and O(P) in place of the named form's NH₂(Si) and OH(P), since none was found that is clearly lower by ωB97M-V. Against eight measured equilibria, ωB97M-V's net reactions are 28 kJ/mol (109%) too favourable for the four in which HF replaces a borate's OH, and 6 (47%) off on average for the rest.", "smiles": "N[Si](N)(O)O[SiH3] + O=P(O)(O)O >> N[Si](N)(O)OP(=O)(O)O + O[SiH3]", "free_energy_at_25_C_kJ_per_mol": {"ωB97M-V": -16.9, "PBE0-D3(BJ)": -21.1, "r²SCAN-D4": -21.1, "LC-ωPBE-D3(BJ)": -21.5, "CCSD(T)": -15.9, "ωB97M-V in C-PCM": -6.4}, "energy_without_thermal_terms_by_ωB97M-V_kJ_per_mol": -26.8}, "starts_in_the_search": 9883, "series": ["Si–OSiH₃, with OH or NH₂ on the centre, in which what changes is the number of NH₂ groups on the centre", "Si(NH₂)₂(OH)–OSiH₃ with each etchant"], "structures_ang": {"the separate cluster": ["N 0.724 0.107 1.628", "Si -0.572 0.125 0.525", "N -0.948 1.754 0.217", "O -1.983 -0.631 0.955", "O -0.111 -0.798 -0.753", "Si 1.092 -1.103 -1.828", "H 1.263 -0.742 1.788", "H 0.705 0.691 2.461", "H -1.824 2.013 -0.232", "H -0.217 2.435 0.027", "H -2.483 -0.242 1.688", "H 0.589 -2.088 -2.815", "H 2.276 -1.665 -1.131", "H 1.488 0.143 -2.530"], "the reactants' complex": ["N 1.836 -1.503 -0.882", "Si 1.850 0.084 -0.018", "N 0.768 1.110 -1.015", "O 1.260 -0.139 1.438", "O 3.312 0.690 -0.080", "Si 4.835 1.195 0.354", "O -0.958 -1.342 1.732", "P -1.608 -2.084 0.586", "O -0.758 -2.248 -0.650", "O -2.025 -3.505 1.188", "O -3.013 -1.452 0.222", "O -1.262 2.321 0.446", "O -0.979 -0.314 -2.601", "O -2.980 0.854 -1.058", "O -1.807 1.032 2.739", "H 2.483 -2.180 -0.454", "H 0.856 -1.921 -0.817", "H 0.147 0.562 -1.690", "H 1.284 1.795 -1.584", "H -2.443 1.506 -0.540", "H 5.810 0.269 -0.261", "H 5.013 2.568 -0.164", "H 4.939 1.168 1.829", "H -0.967 -1.119 -2.032", "H -1.454 1.928 1.343", "H 0.085 1.651 -0.417", "H -2.397 -4.126 0.538", "H 2.086 -1.448 -1.880", "H -1.308 3.283 0.551", "H 0.373 -0.635 1.586", "H -1.782 0.156 -2.291", "H -3.843 1.266 -1.214", "H -2.756 1.028 2.935", "H -1.601 0.118 2.424", "H -2.996 -0.567 -0.262"], "saddle 1": ["N 0.056 0.997 -1.581", "Si -1.280 1.261 -0.562", "N -2.267 2.508 -1.479", "O -0.949 2.069 0.805", "O -2.327 0.050 -0.389", "Si -2.872 -1.238 0.500", "O 1.887 -1.128 -0.152", "P 1.527 -0.795 1.355", "O 2.666 0.150 1.833", "O 1.772 -2.090 2.205", "O 0.148 -0.242 1.478", "O 0.420 -3.055 -1.214", "O 1.860 3.168 -1.180", "O 2.466 2.640 1.397", "O 0.320 -4.065 1.382", "H 1.741 3.026 1.914", "H -0.139 0.838 -2.571", "H -1.741 3.374 -1.663", "H -2.596 2.167 -2.393", "H -0.444 1.489 1.419", "H -2.925 -0.876 1.934", "H -4.233 -1.547 0.006", "H -1.986 -2.402 0.290", "H 1.325 -1.842 -0.582", "H 0.248 -3.826 0.430", "H -3.111 2.785 -0.957", "H 0.858 -3.570 -1.911", "H 0.741 0.304 -1.265", "H -0.421 -2.757 -1.600", "H 2.619 3.068 -1.775", "H 1.238 2.437 -1.424", "H 2.550 1.162 1.641", "H 2.252 2.845 0.446", "H 1.183 -2.882 1.941", "H -0.588 -4.023 1.722"], "intermediate 1": ["N 0.251 1.391 -1.435", "Si -0.925 1.047 -0.173", "N -1.968 2.613 -0.737", "O -0.782 1.843 1.294", "O -2.258 0.119 -0.455", "Si -2.637 -1.484 -0.341", "O 2.070 -1.521 -0.481", "P 1.445 -0.808 0.780", "O 2.351 0.299 1.212", "O 1.314 -1.860 1.934", "O 0.013 -0.373 0.399", "O 0.766 -3.641 -1.397", "O 0.896 4.089 1.265", "O 2.306 2.462 -0.167", "O 0.051 -4.012 1.255", "H 1.881 3.178 0.424", "H -0.041 1.993 -2.206", "H -1.434 3.489 -0.718", "H -2.346 2.514 -1.685", "H -0.358 1.334 2.001", "H -4.054 -1.612 -0.756", "H -1.793 -2.292 -1.251", "H -2.491 -1.973 1.049", "H 1.558 -2.298 -0.859", "H 0.256 -4.037 0.292", "H -2.772 2.753 -0.118", "H 1.332 -4.283 -1.856", "H 0.702 0.568 -1.839", "H 0.025 -3.466 -2.000", "H 1.227 4.322 2.146", "H 0.195 3.414 1.414", "H 2.458 1.649 0.436", "H 1.509 2.117 -0.765", "H 0.809 -2.719 1.710", "H 0.447 -4.816 1.626"], "saddle 2": ["N -1.203 1.341 -0.926", "Si -1.123 -0.344 -0.559", "N -1.408 -0.731 -2.474", "O -0.807 0.014 1.149", "O -2.389 -1.356 -0.248", "Si -3.546 -1.624 0.893", "O 2.384 -2.576 -1.174", "P 1.888 -1.195 -0.581", "O 2.298 -1.009 0.845", "O 2.505 -0.191 -1.587", "O 0.344 -1.185 -0.765", "O 0.251 -2.125 2.431", "O 2.016 3.403 0.686", "O 1.434 2.068 -1.680", "O 1.180 1.171 1.894", "H -1.705 1.664 -1.751", "H 0.484 1.862 -1.459", "H -0.709 -0.294 -3.083", "H -1.355 -1.739 -2.647", "H -0.599 -0.794 1.687", "H -4.228 -0.354 1.245", "H -4.528 -2.570 0.314", "H -2.953 -2.216 2.115", "H 2.297 -3.334 -0.570", "H 1.105 -1.845 2.037", "H -2.329 -0.428 -2.808", "H 2.080 0.778 -1.622", "H -1.363 1.985 -0.152", "H 0.369 -2.042 3.390", "H 0.183 0.745 1.508", "H 1.503 4.211 0.848", "H 2.930 3.625 0.930", "H 1.808 0.458 1.587", "H 1.447 2.022 1.443", "H 1.738 2.606 -0.914"], "intermediate 2": ["N 0.940 -0.741 2.110", "Si 0.188 0.572 1.304", "N 1.413 1.826 2.145", "O -0.962 -0.620 0.489", "O -1.070 1.486 1.804", "Si -2.634 1.669 2.270", "O 1.877 2.289 -2.092", "P 1.168 0.935 -1.671", "O 2.336 -0.077 -1.773", "O -0.019 0.643 -2.526", "O 0.808 1.101 -0.168", "O 2.387 -1.944 -0.098", "O -0.138 -2.777 -0.725", "O -2.424 0.580 -1.258", "O -0.603 -1.946 -3.222", "H 2.098 -1.525 0.750", "H 1.565 -0.581 2.897", "H 2.400 1.603 1.976", "H 1.288 1.880 3.161", "H -1.623 -0.206 -0.166", "H -3.402 0.423 2.038", "H -2.664 2.004 3.713", "H -3.233 2.777 1.491", "H 1.266 2.995 -2.369", "H 1.584 -2.455 -0.360", "H 1.265 2.774 1.784", "H -1.657 0.676 -1.873", "H 0.419 -1.606 2.247", "H 2.376 -0.861 -1.070", "H -0.625 -1.475 0.060", "H -0.598 -3.603 -0.510", "H -0.323 -2.585 -1.688", "H -0.362 -1.003 -3.058", "H 0.027 -2.258 -3.889", "H -3.070 0.028 -1.725"], "saddle 3": ["N -1.057 1.272 -0.894", "Si -1.049 -0.477 -0.565", "N -1.326 -0.827 -2.451", "O -0.787 -0.094 1.222", "O -2.387 -1.339 -0.222", "Si -3.590 -1.566 0.889", "O 2.431 -2.677 -0.993", "P 1.971 -1.227 -0.492", "O 2.307 -1.165 0.970", "O 2.525 -0.158 -1.391", "O 0.390 -1.285 -0.684", "O 0.221 -2.135 2.434", "O 2.069 3.511 0.593", "O 1.237 2.097 -1.540", "O 1.262 1.210 1.973", "H -1.653 1.563 -1.674", "H 0.142 1.716 -1.227", "H -0.602 -0.418 -3.052", "H -1.304 -1.838 -2.625", "H -0.531 -0.917 1.770", "H -4.190 -0.260 1.250", "H -4.608 -2.435 0.258", "H -3.047 -2.221 2.101", "H 2.345 -2.814 -1.952", "H 1.097 -1.906 2.033", "H -2.231 -0.496 -2.803", "H 1.813 1.264 -1.513", "H -1.328 1.846 -0.089", "H 0.333 -2.036 3.392", "H -0.039 0.568 1.480", "H 1.598 4.334 0.800", "H 3.012 3.737 0.631", "H 1.846 0.476 1.673", "H 1.565 2.017 1.501", "H 1.563 2.680 -0.803"], "intermediate 3": ["N -0.939 1.616 -1.253", "Si -1.067 -0.152 -0.734", "N -1.729 -0.559 -2.506", "O -0.475 0.371 0.886", "O -2.426 -0.768 -0.109", "Si -3.485 -0.986 1.141", "O 2.184 -2.419 -1.892", "P 1.743 -1.470 -0.679", "O 1.732 -2.324 0.545", "O 2.566 -0.208 -0.684", "O 0.242 -1.082 -1.092", "O 0.154 -1.384 2.522", "O 1.792 1.579 1.171", "O 1.598 1.752 -2.339", "O 1.936 0.340 3.683", "H -1.625 1.919 -1.955", "H 2.072 2.581 -2.176", "H -1.093 -0.283 -3.264", "H -1.858 -1.573 -2.598", "H -0.295 -0.393 1.617", "H -3.256 -2.326 1.726", "H -3.281 0.059 2.170", "H -4.855 -0.897 0.590", "H 2.332 -1.951 -2.732", "H 0.759 -1.865 1.898", "H -2.643 -0.137 -2.711", "H 0.021 1.776 -1.684", "H -1.019 2.273 -0.467", "H 0.766 -0.845 3.086", "H 0.346 0.966 0.969", "H 2.236 1.002 0.494", "H 1.941 2.497 0.898", "H 1.605 0.916 4.389", "H 1.960 0.904 2.879", "H 2.060 1.073 -1.787"], "saddle 4": ["N -0.529 1.830 -1.233", "Si -0.879 0.112 -0.623", "N -0.890 -0.413 -2.510", "O -0.825 0.707 1.032", "O -2.420 -0.397 -0.520", "Si -3.823 -0.266 0.345", "O 2.114 -2.725 -0.341", "P 1.950 -1.139 -0.488", "O 2.582 -0.550 0.744", "O 2.432 -0.662 -1.823", "O 0.370 -0.952 -0.405", "O 1.648 -1.410 3.122", "O -0.853 -0.850 2.882", "O 2.028 1.965 -2.295", "O 1.508 1.816 1.555", "H -1.155 2.120 -1.996", "H 0.456 1.932 -1.620", "H 0.008 -0.262 -2.984", "H -1.080 -1.418 -2.579", "H -0.881 -0.110 1.956", "H -4.881 -0.942 -0.438", "H -3.671 -0.926 1.662", "H -4.164 1.164 0.533", "H 1.817 -3.233 -1.115", "H 1.852 -2.354 3.212", "H -1.613 0.052 -3.072", "H 2.287 1.018 -2.149", "H -0.628 2.540 -0.498", "H 2.039 -1.136 2.249", "H 0.007 1.226 1.261", "H -1.368 -1.647 2.672", "H 0.122 -1.140 3.001", "H 2.027 1.028 1.255", "H 1.768 2.538 0.963", "H 2.643 2.484 -1.755"], "intermediate 4": ["N 0.513 -2.183 0.070", "Si -0.468 -0.663 0.753", "N -1.416 0.880 1.408", "O 0.768 -0.466 1.845", "O -1.755 -1.604 1.089", "Si -3.068 -2.532 0.761", "O -1.603 1.553 -2.332", "P -0.296 1.275 -1.689", "O 0.828 0.978 -2.729", "O -0.339 -0.001 -0.771", "O 0.139 2.473 -0.781", "O 2.768 -0.500 -1.972", "O 3.212 0.092 0.654", "O -3.620 1.345 -0.436", "O 2.569 2.648 -0.005", "H 1.449 -1.931 -0.264", "H 0.638 -2.913 0.780", "H -2.279 1.044 0.850", "H -0.875 1.751 1.367", "H 0.694 0.218 2.527", "H -2.698 -3.601 -0.198", "H -3.537 -3.132 2.030", "H -4.139 -1.692 0.173", "H 3.009 -0.310 -1.030", "H 2.645 3.234 0.764", "H -1.715 0.759 2.381", "H 3.573 -0.335 -2.488", "H 0.034 -2.621 -0.723", "H 4.010 -0.184 1.128", "H 2.886 1.762 0.301", "H 2.445 -0.203 1.196", "H -4.116 0.526 -0.585", "H -2.998 1.410 -1.198", "H 1.116 2.519 -0.461", "H 1.624 0.402 -2.414"], "saddle 5": ["N -2.482 0.197 0.619", "Si -0.890 0.948 -0.154", "N 0.540 1.573 -1.258", "O -1.652 2.393 -0.488", "O -0.086 1.142 1.292", "Si -0.045 2.390 2.387", "O 1.196 -1.744 -2.089", "P -0.275 -1.847 -1.551", "O -0.393 -3.120 -0.650", "O -1.250 -1.917 -2.668", "O -0.480 -0.630 -0.600", "O -2.505 0.457 -2.348", "O 1.897 -0.744 1.815", "O 2.808 -0.296 -0.688", "O 1.177 -3.320 1.364", "H -3.146 -0.076 -0.115", "H -2.270 -0.651 1.155", "H 0.322 1.473 -2.256", "H 1.420 1.058 -1.094", "H -2.606 2.479 -0.359", "H -1.413 2.682 2.875", "H 0.533 3.601 1.760", "H 0.812 1.939 3.506", "H 1.869 -1.226 -1.527", "H 3.762 -0.373 -0.844", "H 0.730 2.568 -1.107", "H -2.149 -0.401 -2.677", "H -2.982 0.832 1.251", "H 2.351 -0.495 2.635", "H 1.476 -2.401 1.583", "H 1.145 -0.118 1.717", "H 0.256 -3.199 0.142", "H 2.657 -0.469 0.275", "H 1.985 -3.807 1.137", "H -2.312 1.103 -3.043"], "intermediate 5": ["N -2.437 0.097 0.654", "Si -0.976 0.917 -0.309", "N 0.468 1.586 -1.390", "O -1.695 2.464 -0.301", "O -0.080 1.147 1.131", "Si -0.070 2.409 2.194", "O 1.289 -1.890 -2.016", "P -0.200 -1.873 -1.515", "O -0.447 -3.197 -0.716", "O -1.166 -1.768 -2.652", "O -0.323 -0.700 -0.514", "O -2.014 0.558 -1.918", "O 1.790 -0.758 1.709", "O 2.806 -0.240 -0.744", "O 0.939 -3.337 1.449", "H -3.115 -0.369 0.043", "H -2.085 -0.618 1.299", "H 0.309 1.484 -2.397", "H 1.354 1.100 -1.183", "H -2.646 2.528 -0.458", "H -1.413 2.642 2.779", "H 0.416 3.658 1.559", "H 0.866 2.030 3.280", "H 1.935 -1.267 -1.531", "H 3.765 -0.303 -0.867", "H 0.622 2.585 -1.224", "H -1.810 -0.302 -2.408", "H -2.965 0.769 1.219", "H 2.218 -0.495 2.538", "H 1.277 -2.416 1.592", "H 1.063 -0.103 1.556", "H 0.118 -3.295 0.134", "H 2.626 -0.430 0.211", "H 1.729 -3.890 1.351", "H -2.146 1.278 -2.556"], "saddle 6": ["N -2.340 -0.033 0.787", "Si -1.076 0.935 -0.323", "N 0.292 1.714 -1.467", "O -1.901 2.430 -0.168", "O -0.088 1.259 1.059", "Si -0.096 2.505 2.132", "O 1.282 -1.683 -2.247", "P -0.087 -1.771 -1.514", "O -0.211 -3.136 -0.783", "O -1.213 -1.664 -2.553", "O -0.202 -0.636 -0.497", "O -2.060 0.455 -1.764", "O 1.884 -0.581 1.554", "O 3.157 -0.740 -0.836", "O 1.120 -3.189 1.376", "H -2.974 -0.624 0.242", "H -1.863 -0.644 1.455", "H 0.172 1.496 -2.462", "H 1.227 1.387 -1.207", "H -2.760 2.500 -0.604", "H -1.392 2.618 2.848", "H 0.221 3.803 1.487", "H 0.964 2.205 3.128", "H 2.081 -1.328 -1.679", "H 2.780 -0.673 0.081", "H 0.300 2.735 -1.391", "H -1.717 -0.675 -2.331", "H -2.928 0.603 1.333", "H 2.357 -0.261 2.337", "H 1.384 -2.244 1.532", "H 1.151 0.066 1.388", "H 0.578 -3.440 2.141", "H 3.921 -1.333 -0.764", "H 0.322 -3.204 0.109", "H -2.284 1.152 -2.398"], "intermediate 6": ["N -2.427 0.046 0.774", "Si -1.097 0.936 -0.327", "N 0.359 1.632 -1.425", "O -1.832 2.483 -0.189", "O -0.125 1.222 1.084", "Si -0.134 2.460 2.165", "O 1.202 -1.602 -2.263", "P -0.113 -1.803 -1.462", "O -0.119 -3.182 -0.763", "O -1.286 -1.789 -2.478", "O -0.287 -0.693 -0.436", "O -2.036 0.483 -1.766", "O 1.900 -0.563 1.520", "O 3.107 -0.655 -0.904", "O 1.221 -3.189 1.370", "H -3.072 -0.525 0.220", "H -1.996 -0.574 1.465", "H 0.251 1.427 -2.424", "H 1.266 1.250 -1.143", "H -2.651 2.616 -0.684", "H -1.450 2.612 2.834", "H 0.253 3.754 1.549", "H 0.877 2.118 3.199", "H 2.019 -1.241 -1.718", "H 2.756 -0.610 0.025", "H 0.425 2.650 -1.340", "H -1.744 -0.854 -2.367", "H -3.000 0.719 1.292", "H 2.384 -0.232 2.291", "H 1.459 -2.235 1.516", "H 1.141 0.061 1.378", "H 0.681 -3.446 2.135", "H 3.880 -1.239 -0.867", "H 0.432 -3.229 0.131", "H -2.243 1.191 -2.392"], "saddle 7": ["N 0.599 1.634 -0.690", "Si -0.848 0.704 0.211", "N -2.170 -0.376 1.136", "O -1.270 2.078 1.168", "O 0.319 0.257 1.543", "Si 0.773 1.285 2.786", "O 1.557 -1.052 -2.221", "P 0.377 -1.792 -1.469", "O 0.879 -2.938 -0.642", "O -0.562 -2.279 -2.617", "O -0.385 -0.772 -0.623", "O -1.943 1.062 -1.088", "O 3.144 0.010 -0.377", "O -2.297 -0.500 -3.203", "O 1.167 -2.003 1.744", "H 0.471 1.610 -1.705", "H 0.651 2.622 -0.427", "H -2.893 -0.705 0.491", "H -2.644 0.153 1.874", "H -1.397 2.915 0.702", "H -0.316 1.527 3.756", "H 1.329 2.553 2.267", "H 1.856 0.543 3.479", "H 2.256 -0.699 -1.596", "H -2.193 0.134 -2.434", "H -1.764 -1.206 1.576", "H -2.067 0.008 -3.996", "H 1.524 1.225 -0.499", "H 4.066 0.233 -0.580", "H 3.181 -0.557 0.410", "H 0.741 -0.913 1.636", "H 0.622 -2.494 2.381", "H -1.259 -1.579 -2.917", "H 1.068 -2.465 0.839", "H -2.571 1.776 -0.916"], "intermediate 7": ["N -2.381 0.014 0.672", "Si -1.022 0.846 -0.442", "N 0.493 1.575 -1.391", "O -1.557 2.437 -0.103", "O 0.016 1.011 1.113", "Si -0.036 2.339 2.177", "O 1.214 -1.495 -2.422", "P -0.101 -1.869 -1.633", "O -0.055 -3.233 -1.041", "O -1.255 -1.739 -2.700", "O -0.318 -0.763 -0.573", "O -1.957 0.593 -1.874", "O 1.720 -0.792 1.633", "O 2.865 -0.280 -0.812", "O 0.521 -3.160 1.622", "H -2.988 -0.589 0.108", "H -1.973 -0.582 1.398", "H 0.380 1.471 -2.404", "H 1.386 1.122 -1.153", "H -2.510 2.591 -0.069", "H -1.392 2.498 2.733", "H 0.462 3.559 1.516", "H 0.903 1.931 3.248", "H 1.936 -1.090 -1.839", "H 3.824 -0.405 -0.872", "H 0.605 2.577 -1.216", "H -1.669 -0.821 -2.625", "H -2.996 0.680 1.150", "H 2.190 -0.657 2.471", "H 1.303 -1.704 1.679", "H 0.692 0.253 1.335", "H 0.308 -3.273 0.662", "H 2.607 -0.517 0.111", "H 1.095 -3.907 1.849", "H -2.312 1.381 -2.307"], "saddle 8": ["N 0.894 1.480 -0.918", "Si -0.818 0.945 -0.269", "N -2.309 0.237 0.723", "O -0.794 2.362 0.638", "O 0.488 0.197 1.645", "Si 0.716 1.222 2.951", "O 1.698 -1.385 -1.679", "P 0.237 -1.871 -1.337", "O 0.202 -3.076 -0.465", "O -0.425 -2.145 -2.723", "O -0.509 -0.675 -0.691", "O -1.693 1.349 -1.647", "O 2.993 -0.832 0.507", "O -1.244 -0.039 -3.931", "O -0.118 -2.294 2.112", "H 1.210 0.932 -1.725", "H 0.872 2.463 -1.206", "H -3.014 0.940 0.973", "H -2.035 -0.226 1.596", "H -1.567 2.597 1.168", "H -0.574 1.712 3.488", "H 1.566 2.344 2.504", "H 1.415 0.448 4.007", "H 2.274 -1.218 -0.858", "H -1.421 0.557 -3.158", "H -2.791 -0.474 0.164", "H -0.721 -1.314 -3.253", "H 1.632 1.403 -0.212", "H 3.312 -1.613 0.986", "H 2.233 -0.505 1.028", "H 0.270 -0.771 1.856", "H 0.528 -2.738 2.682", "H -0.548 0.400 -4.445", "H 0.006 -2.690 1.211", "H -1.963 2.276 -1.722"], "the products' complex": ["N 0.445 1.616 -0.132", "Si -1.332 0.968 -0.512", "N -3.091 0.289 -0.904", "O -1.976 1.681 0.825", "O 1.562 0.227 2.178", "Si 2.123 1.056 3.505", "O 1.259 -1.214 -1.663", "P -0.052 -1.801 -1.039", "O 0.146 -2.907 -0.070", "O -0.914 -2.251 -2.260", "O -0.790 -0.606 -0.338", "O -1.335 1.631 -2.036", "O 3.086 -0.527 0.004", "O -1.426 -0.405 -3.995", "O 0.159 -1.973 2.496", "H 1.117 1.350 -0.861", "H 0.507 2.636 -0.041", "H -3.101 -0.301 -1.743", "H -3.773 1.038 -1.061", "H -1.414 2.186 1.431", "H 3.072 0.225 4.286", "H 0.997 1.460 4.383", "H 2.814 2.254 2.978", "H 1.999 -0.956 -0.998", "H -1.462 0.412 -3.451", "H -3.455 -0.285 -0.136", "H -1.120 -1.549 -2.975", "H 0.813 1.205 0.746", "H 3.660 -1.273 0.238", "H 2.622 -0.278 0.839", "H 1.022 -0.613 2.324", "H 0.600 -2.609 3.079", "H -2.310 -0.494 -4.386", "H 0.153 -2.394 1.600", "H -0.605 2.206 -2.311"], "held point 1": ["N 3.464 1.247 0.329", "Si 1.995 0.213 0.027", "N 0.906 1.280 -0.908", "O 1.434 -0.107 1.467", "O 2.487 -0.951 -0.933", "Si 2.461 -2.447 -1.664", "O -0.799 -1.145 1.918", "P -1.510 -1.864 0.785", "O -0.709 -2.062 -0.467", "O -1.972 -3.260 1.421", "O -2.906 -1.168 0.485", "O -1.060 2.554 0.592", "O -0.850 -0.183 -2.383", "O -2.825 1.098 -0.881", "O -1.516 1.274 2.908", "H 4.174 0.740 0.881", "H 3.938 1.552 -0.535", "H 0.252 0.709 -1.543", "H 1.398 1.934 -1.533", "H -2.269 1.746 -0.379", "H 2.159 -3.477 -0.649", "H 1.450 -2.435 -2.739", "H 3.812 -2.657 -2.227", "H -0.828 -0.963 -1.769", "H -1.225 2.162 1.494", "H 0.262 1.852 -0.298", "H -2.394 -3.866 0.789", "H 3.246 2.102 0.863", "H -1.094 3.517 0.699", "H 0.519 -0.563 1.658", "H -1.653 0.301 -2.096", "H -3.680 1.527 -1.034", "H -2.452 1.295 3.159", "H -1.349 0.350 2.595", "H -2.870 -0.305 -0.032"], "saddle 9": ["N 1.049 1.529 -0.367", "Si -0.702 0.769 -0.089", "N -2.397 -0.089 0.256", "O -1.288 2.167 0.712", "O -0.144 0.163 1.572", "Si -0.151 1.084 2.997", "O 2.133 -1.122 -1.702", "P 0.678 -1.770 -1.529", "O 0.765 -3.001 -0.662", "O 0.141 -1.962 -2.928", "O -0.186 -0.707 -0.778", "O -1.235 1.338 -1.696", "O 3.074 -0.391 0.718", "O -1.481 -0.117 -3.604", "O 0.351 -2.252 1.816", "H 1.295 1.538 -1.361", "H 1.134 2.496 -0.040", "H -2.929 -0.231 -0.609", "H -2.994 0.461 0.882", "H -0.978 3.033 0.416", "H 0.657 2.304 2.813", "H 0.506 0.187 3.976", "H -1.528 1.378 3.438", "H 2.587 -0.945 -0.836", "H -1.392 0.627 -2.647", "H -2.284 -1.014 0.680", "H -0.852 -0.905 -3.389", "H 1.788 0.990 0.110", "H 4.026 -0.291 0.874", "H 2.756 -0.982 1.419", "H 0.109 -0.880 1.669", "H 0.552 -2.615 0.897", "H -2.382 -0.477 -3.643", "H 1.132 -2.432 2.362", "H -1.808 2.120 -1.726"]}, "run_times": ["search by a learned potential (OrbMol-v2) plus a model of solvation (35 atoms): 1,057 s on 32 vCPUs (AMD EPYC).", "convergence of saddles, with the descents to their ends, by B3LYP-D4 in C-PCM water, in PySCF, 10 runs (35 atoms): 749 to 1,828 s each on 16 vCPUs (AMD EPYC, Intel Xeon).", "relaxation of the lowest candidates by B3LYP-D4 in C-PCM water, in PySCF, 9 runs (35 atoms): 314 to 1,184 s each on 16 vCPUs (AMD EPYC).", "vibrations by B3LYP-D4 in C-PCM water, in PySCF, 19 runs (35 atoms): 1,103 to 2,188 s each on 32 vCPUs (AMD EPYC, Intel Xeon).", "def2-TZVPD single points in PySCF, in four functionals in SMD water, and in ωB97M-V also in C-PCM and a vacuum, 19 runs (35 atoms): 936 to 1,445 s each on 8 vCPUs (AMD EPYC, Intel Xeon).", "search by a learned potential (OrbMol-v2) plus a model of solvation, 6 runs (14 to 21 atoms): 66 to 1,065 s each on 16 vCPUs (AMD EPYC, Intel Xeon).", "relaxation of the lowest candidates by B3LYP-D4 in C-PCM water, in PySCF, 3 runs (6 to 14 atoms): 17 to 174 s each on 4 vCPUs (AMD EPYC).", "vibrations by B3LYP-D4 in C-PCM water, in PySCF, 6 runs (14 to 21 atoms): 98 to 357 s each on 16 vCPUs (AMD EPYC, Intel Xeon).", "relaxation of the lowest candidates by B3LYP-D4 in C-PCM water, in PySCF, 5 runs (16 to 21 atoms): 153 to 338 s each on 8 vCPUs (AMD EPYC, Intel Xeon).", "def2-TZVPD single points in PySCF, in four functionals in SMD water, and in ωB97M-V also in C-PCM and a vacuum, 8 runs (6 to 21 atoms): 39 to 501 s each on 4 vCPUs (AMD EPYC, Intel Xeon).", "search by a learned potential (OrbMol-v2) plus a model of solvation, 2 runs (6 to 8 atoms): 18 to 161 s each on 4 vCPUs (AMD EPYC).", "vibrations by B3LYP-D4 in C-PCM water, in PySCF, 2 runs (6 to 8 atoms): 21 to 79 s each on 4 vCPUs (AMD EPYC)."]}